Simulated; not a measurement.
{"title": "Ligand exchange on a hydrogen-ended face, on Si(100)-(2×1), with one H on each dimer atom: Pt(acac)₂ binds at Si–H and loses acac as Hacac", "sort": "ligand exchange on a hydrogen-ended face", "process": "Steps of this sort occur in a precursor's half-cycle of atomic layer deposition. These molecules and this surface are one of many combinations that were calculated for comparison, and need not be a working process.", "equation": "Si–H* + Pt(acac)₂ → Si–Pt(acac)* + Hacac", "notation": "A star marks what is bound to the surface. acac is acetylacetonato.", "surface": "Si(100)-(2×1), with one H on each dimer atom", "molecules": ["Pt(acac)₂, bis(acetylacetonato)platinum", "Hacac, acetylacetone (enol)"], "series": [{"series": "on several surfaces: Pt(acac)₂ binds at X–H and loses acac as Hacac", "what_changes": "the surface", "here": "Si(100)-(2×1), with one H on each dimer atom"}, {"series": "on Si(100)-(2×1), with one H on each dimer atom: M(acac)₂ binds at Si–H and loses acac as Hacac", "what_changes": "the central atom M", "here": "Pt"}], "method": {"slab": "The slab was cut from the bulk crystal, with 7 atomic layers and an H-capped back. The lowest 2 layers and their H are held. The cell has r²SCAN+rVV10's own lattice constants. This is the flat monohydride, whereas a wafer that was last cleaned in HF is rougher and richer in H. For this record DFT relaxed all but the 32 held atoms of the slab's 80 (Si₅₆H₂₄), in a periodic cell of 10.87 by 10.87 Å at 90° (1.18 nm²) that is 30 Å high. Any DFT that went into making the slab beforehand, as for its lattice constants, was done in our DFT code, another plane-wave PAW code.", "dft": "Plane-wave PAW DFT in VASP 6.6.1, with a cutoff of 500 eV, a 2×2 mesh of k-points shifted from Γ by 0.5 and 0.5 of a step, Gaussian smearing of 0.01 eV and a dipole correction. Each gas is one molecule in a box, at the same cutoff. The PAW datasets are VASP's C_GW_new, H_GW, O_GW_new, Pt_sv_GW and Si, whose projectors are applied in real space on slabs. Structures were converged on r²SCAN+rVV10's own forces, to 0.03 eV/Å unless a doubt says otherwise, by our optimiser, in which a learned potential only chooses the next point, or for some of this step's minima by a preconditioned L-BFGS on DFT's forces alone. Each energy is then a single point from a fresh start, with its total moment held at a whole number. Where a closed shell on a slab had orbitals that polarise easily, or a narrow gap, a start with opposed moments was tried too, and a triplet if that won, if the gap was narrow or, in r²SCAN+rVV10, if one atom had filled and empty levels close together. A molecule with a small gap was tried at other total moments. Other methods began from r²SCAN+rVV10's moments, and on a slab kept an open shell's total. The lowest state is given, and that search can miss a lower one. The values in HSE06-D3(BJ), rev-vdW-DF2 and RPBE are such single points on r²SCAN+rVV10's structures, and not those methods' own minima or saddles. RPBE has no dispersion term, so can put a state that dispersion binds, as it does a large adsorbed molecule, far too high. Short launches in RPBE start each run, seed its spins, and print the charges of r²SCAN+rVV10's orbitals, which they then hold still. Their energies and forces, of which VASP can warn, aren't used.", "search": "Paths were searched with the potential PET-MAD (PET-MAD-S 1.6, learned from r²SCAN without spin), with D3(BJ) added. From 2 choices of reacting atoms it relaxed 219 poses with the bonds half made, tried to climb from 37 of them to saddles, and drove the bonds from 20 other starts, and found 49 paths, repeats included. A second learned potential made 151 further searches for saddles and relaxed 200 poses of the adsorbed gas. The path that is given began as the second potential's proposal. 3 of the lowest paths were then tried in DFT. The record gives one that runs downhill from the gas if there is one, and otherwise the lowest, preferring those without side reactions. Each saddle has a negative curvature in DFT, and was followed down on both sides. A lower path, or another reaction altogether, may exist. Any barrier between the gas and the path's start wasn't searched for in DFT.", "clusters": "A value “on a cluster” is the slab's in HSE06-D3(BJ), plus the named method's less HSE06-D3(BJ)'s on C10H32O4PtSi10, which is cut from each structure around the reacting atoms, with H on its 14 cut bonds. A gas is its own cluster. Those runs are PySCF's, all-electron and scalar-relativistic (X2C), with density fitting and no counterpoise correction. The functionals are in x2c-TZVPPall with added diffuse functions, and the VV10 and rVV10 terms are evaluated on densities that were converged without them. Whatever the cluster leaves out, such as most of a molecule's binding by dispersion, stays the hybrid's. As a test of the cut, the change from r²SCAN+rVV10 to HSE06-D3(BJ) in the reaction energy differs by 0.12 eV between cluster and slab, or 16% of that value. In six other cases, ωB97M-V's values on a cluster lay a mean 0.07 eV (6%) from its values on the whole slab in our DFT code, mostly binding more, and 0.19 eV (25%) for one adsorption.", "zero_point_terms": "They are harmonic, from the vibrations of 13 atoms at and around the reacting bonds, with all the others held. Each is for r²SCAN+rVV10's own states, and needn't suit a method whose value is between others. None is given for a value whose free molecule isn't wholly among those atoms. DFT's are from central differences of 0.03 Å, which soften the turning of an X–H, so that a free H₂'s or HF's reads up to about 200i cm⁻¹. "}, "known_errors": ["This sort of step hasn't been checked against measurements. Where 17 of our saddles' energies from the gas were set against experiments, mostly for small molecules on silicon and metals, r²SCAN+rVV10 was off by 0.38 eV on average (70% of their mean size), and too low in 16. On the same structures the error was 0.30 eV (55%) in rev-vdW-DF2, 0.28 eV (51%) in RPBE. These checks, and any counts of repeated searches, are from calculations in our DFT code, another code. On our DFT code's structures for 81 cases, VASP's barriers and energies differed from that code's by a mean 0.016 eV in r²SCAN+rVV10 (1.4% of their mean size), by 0.009 eV or less in HSE06-D3(BJ) and RPBE (under 1%), and by 0.031 eV in rev-vdW-DF2 (3%). In the 38 quickest of 64 cases that were repeated whole, r²SCAN+rVV10's values differed by a median 0.013 eV (1%). But three of those searches ended with another path or site, and had values up to fourfold, or 1.5 eV, apart.", "In 97 random steps of this kind, searched with one potential, a second search with twice the tries found a path more than 0.1 eV lower, or one with no barrier, in 16, where barriers averaged 0.9 eV. Three slower ones hadn't ended, and neither search can find a mechanism that wasn't among its routes.", "In our DFT code, a finer k-mesh moved barriers and reaction energies by under 0.01 eV on average (under 1%), and by 0.17 eV at most.", "Energies are electronic ones, extrapolated to no smearing, with no zero-point, thermal or entropy terms and no spin–orbit coupling. They hold for this slab and coverage, and the slab's size wasn't varied for this case."], "doubts": ["Some of these results are doubtful; see the notes after them."], "reacting_bonds": {"site_and_mechanism": "at a SiH bonded to three Si, with that group's own hydrogen", "bonds_to_form": ["H79–O98", "Pt81–Si55"], "bonds_to_break": ["Si55–H79"], "bonds_free_to_break_or_stay": ["Pt81–O98", "Pt81–O102"]}, "outcome": "Two saddles were found on the path.", "values": [{"quantity": "barrier", "definition": "The energy of saddle 1 less that of the adsorbed complex. It's the path's largest rise from a minimum to a later saddle. The path itself starts 0.06 eV above the latter, and no barrier between those two was calculated.", "eV": {"r²SCAN+rVV10": 1.12, "HSE06-D3(BJ)": 1.23, "rev-vdW-DF2": 1.09, "RPBE": 1.29, "ωB97M-V on a cluster": null}, "agreement": "The slab's 3 methods with dispersion span 0.14 eV, or 12% of r²SCAN+rVV10's value.", "zero_point_term_to_add_eV": {"r²SCAN+rVV10": -0.06}}, {"quantity": "saddle's energy from the gas", "definition": "The energy of saddle 1 less that of the reactants apart. It's negative where the saddle lies below the gas's level.", "eV": {"r²SCAN+rVV10": 0.36, "HSE06-D3(BJ)": 0.26, "rev-vdW-DF2": 0.3, "RPBE": 1.75, "ωB97M-V on a cluster": null}, "agreement": "The slab's 3 methods with dispersion agree on the sign, and span 0.10 eV, or 28% of r²SCAN+rVV10's value. RPBE, without dispersion, has the same sign as r²SCAN+rVV10."}, {"quantity": "reverse barrier", "definition": "The energy of saddle 1 less that of intermediate 1. It's the largest such rise on the way back from the path's end.", "eV": {"r²SCAN+rVV10": 1.6, "HSE06-D3(BJ)": 1.49, "rev-vdW-DF2": 1.46, "RPBE": 1.37, "ωB97M-V on a cluster": null}, "agreement": "The slab's 3 methods with dispersion span 0.14 eV, or 9% of r²SCAN+rVV10's value.", "zero_point_term_to_add_eV": {"r²SCAN+rVV10": -0.08}}, {"quantity": "largest rise", "definition": "Each method's own largest rise from one state to a later one, between the reactants and the products, among the states that it calculated. In r²SCAN+rVV10 it's from the adsorbed complex to saddle 1.", "eV": {"r²SCAN+rVV10": 1.12, "HSE06-D3(BJ)": 1.23, "rev-vdW-DF2": 1.09, "RPBE": 1.75, "ωB97M-V on a cluster": null}, "agreement": "The slab's 3 methods with dispersion span 0.14 eV, or 12% of r²SCAN+rVV10's value.", "zero_point_term_to_add_eV": {"r²SCAN+rVV10": -0.06}}, {"quantity": "adsorption energy", "definition": "The energy of the adsorbed complex less that of the reactants apart. It's negative where the gas binds, before it reacts. Only places near the reacting sites were searched.", "eV": {"r²SCAN+rVV10": -0.76, "HSE06-D3(BJ)": -0.96, "rev-vdW-DF2": -0.78, "RPBE": 0.46, "ωB97M-V on a cluster": null}, "agreement": "The slab's 3 methods with dispersion agree on the sign, and span 0.20 eV, or 26% of r²SCAN+rVV10's value. RPBE, without dispersion, has the opposite sign to r²SCAN+rVV10."}, {"quantity": "reaction energy", "definition": "The energy of the products apart less that of the reactants apart. It's negative where the step releases energy. The surface after was relaxed from this path's end, and may not be in its lowest form.", "eV": {"r²SCAN+rVV10": -0.77, "HSE06-D3(BJ)": -0.96, "rev-vdW-DF2": -0.83, "RPBE": -0.2, "ωB97M-V on a cluster": -0.75}, "agreement": "The slab's 3 methods with dispersion agree on the sign, and span 0.19 eV, or 25% of r²SCAN+rVV10's value. RPBE, without dispersion, has the same sign as r²SCAN+rVV10."}, {"quantity": "reaction energy to the lowest product found", "definition": "The same equation's energy, to the lowest product found, which DFT relaxed from a like state that this or another case had reached on the same face. This case's series take this value. Its route or site, before it relaxed: with the Pt bridging the dimer, whose own bond is stretched. In it Si55 is bonded to Pt81, Si42 and Si47; Pt81 is bonded to O88, O84, Si55 and Si54.", "eV": {"r²SCAN+rVV10": -0.94, "HSE06-D3(BJ)": -1.18, "rev-vdW-DF2": -0.98, "RPBE": -0.77}, "agreement": "The slab's 3 methods with dispersion agree on the sign, and span 0.24 eV, or 26% of r²SCAN+rVV10's value. RPBE, without dispersion, has the same sign as r²SCAN+rVV10."}, {"quantity": "reaction energy before anything leaves", "definition": "The energy of the path's end less that of the reactants apart.", "eV": {"r²SCAN+rVV10": -0.91, "HSE06-D3(BJ)": -1.07, "rev-vdW-DF2": -0.87, "RPBE": 0.47, "ωB97M-V on a cluster": null}, "agreement": "The slab's 3 methods with dispersion agree on the sign, and span 0.20 eV, or 22% of r²SCAN+rVV10's value. RPBE, without dispersion, has the opposite sign to r²SCAN+rVV10."}, {"quantity": "desorption energy of what leaves", "definition": "The energy of the products apart less that of the path's end. It includes the surface's relaxation afterwards, and no barrier to it was searched for.", "eV": {"r²SCAN+rVV10": 0.14, "HSE06-D3(BJ)": 0.12, "rev-vdW-DF2": 0.04, "RPBE": -0.67, "ωB97M-V on a cluster": null}, "agreement": "The slab's 3 methods with dispersion agree on the sign, and span 0.10 eV, or 71% of r²SCAN+rVV10's value. RPBE, without dispersion, has the opposite sign to r²SCAN+rVV10."}], "rate_constants": {"about": "log₁₀ of rates in s⁻¹ over one saddle at one site, by harmonic transition-state theory. Each takes its method's energies, and r²SCAN+rVV10's quantum vibrations of the atoms that the zero-point terms cover, with those under 50 cm⁻¹ raised to that. The spread is that of the methods with dispersion. It isn't the whole error, since tunnelling, other paths, anharmonic motion and the other atoms' entropy are left out. None is given where a barrier is too low for the theory, or from a molecule that the method binds by under 3kT. They haven't been checked against measurements, and aren't rates of growth or etching.", "tables": [{"of": "From the adsorbed complex over saddle 1. The molecule can desorb instead, so this doesn't rank gases by how readily they react.", "rates": [{"celsius": 100, "log10_per_second": {"r²SCAN+rVV10": -1.8, "HSE06-D3(BJ)": -3.2, "rev-vdW-DF2": -1.4, "RPBE": null}, "spread_in_decades": 1.8}, {"celsius": 200, "log10_per_second": {"r²SCAN+rVV10": 1.3, "HSE06-D3(BJ)": 0.2, "rev-vdW-DF2": 1.6, "RPBE": null}, "spread_in_decades": 1.4}, {"celsius": 300, "log10_per_second": {"r²SCAN+rVV10": 3.3, "HSE06-D3(BJ)": 2.4, "rev-vdW-DF2": 3.6, "RPBE": null}, "spread_in_decades": 1.2}, {"celsius": 400, "log10_per_second": {"r²SCAN+rVV10": 4.7, "HSE06-D3(BJ)": 3.9, "rev-vdW-DF2": 5.0, "RPBE": null}, "spread_in_decades": 1.1}]}, {"of": "Backwards from intermediate 1 over saddle 1. The molecule can desorb instead, so this doesn't rank gases by how readily they react.", "rates": [{"celsius": 100, "log10_per_second": {"r²SCAN+rVV10": -7.6, "HSE06-D3(BJ)": -6.1, "rev-vdW-DF2": -5.7, "RPBE": null}, "spread_in_decades": 1.9}, {"celsius": 200, "log10_per_second": {"r²SCAN+rVV10": -3.2, "HSE06-D3(BJ)": -2.0, "rev-vdW-DF2": -1.7, "RPBE": null}, "spread_in_decades": 1.5}, {"celsius": 300, "log10_per_second": {"r²SCAN+rVV10": -0.4, "HSE06-D3(BJ)": 0.6, "rev-vdW-DF2": 0.9, "RPBE": null}, "spread_in_decades": 1.3}, {"celsius": 400, "log10_per_second": {"r²SCAN+rVV10": 1.7, "HSE06-D3(BJ)": 2.5, "rev-vdW-DF2": 2.7, "RPBE": null}, "spread_in_decades": 1.0}]}]}, "notes": ["Where two minima follow each other on the path, the saddle between them wasn't located. They can differ in conformation or in bonding.", "ωB97M-V on a cluster gave no energy for saddle 1, intermediate 1, saddle 2, the path's end and the adsorbed complex. Its cluster's calculation crashed, or ran out of time or memory.", "HSE06-D3(BJ)'s exact exchange is on VASP's coarser grid (PRECFOCK = Fast). "], "states": {"about": "All of these are r²SCAN+rVV10's, unless a key names another method. An atom's number is its place in the cell, and a bonded neighbour is any atom within about 1.3 times the sum of the covalent radii, which at a saddle can be a mere contact. Energies count from the surface before the step, with any arriving gas far away. An imaginary wavenumber is from DFT's curvature along a direction that the optimiser's model gave, so its size is roughly a lower limit. Stiff vibrations are the harmonic ones above 1300 cm⁻¹, of the atoms around the reacting bonds alone. A slab's gap and edges are those of the whole thin slab at its k-points, surface states and underside included, so they aren't the material's own. Those points omit Γ, so they can overstate even the slab's gap, and serve only to compare states. Where a molecule has no bound empty level, its LUMO is a state of its box. The dipole is the whole cell's, and is positive where its positive end is on top. Bader's charges are left out where their basins were doubtful, and on a slab with covalent bonds between like atoms, where their signs can mislead. Hirshfeld's are on another scale, and are usually several times smaller. ", "in_order": [{"state": "the surface before the step", "is": "a minimum", "lengths_Å": {"Si55–H79": 1.49}, "stiff_vibrations_per_cm": [2152, 2159], "bonded_neighbours_Å": {"Si55": "H79 1.49, Si47 2.35, Si42 2.36, Si54 2.41", "H79": "Si55 1.49"}, "hirshfeld_charges_e": {"Si55": 0.07, "H79": -0.07}, "gap_eV": {"r²SCAN+rVV10": 1.69, "HSE06-D3(BJ)": 2.12}, "band_edges_from_the_vacuum_eV": {"r²SCAN+rVV10": {"highest_filled": -5.26, "lowest_empty": -3.56}, "HSE06-D3(BJ)": {"highest_filled": -5.5, "lowest_empty": -3.38}}, "dipole_e_Å": 0.04}, {"state": "the arriving gas", "is": "a molecule of PtC₁₀H₁₄O₄", "lengths_Å": {"Pt81–O98": 1.98, "Pt81–O102": 1.98}, "stiff_vibrations_per_cm": [1432, 1531], "bonded_neighbours_Å": {"Pt81": "O84 1.98, O98 1.98, O102 1.98, O88 1.98", "O98": "C97 1.28, Pt81 1.98", "O102": "C100 1.28, Pt81 1.98"}, "hirshfeld_charges_e": {"O98": -0.21, "O102": -0.21}, "homo_lumo_gap_eV": {"r²SCAN+rVV10": 2.82, "HSE06-D3(BJ)": 3.85}}, {"state": "the adsorbed complex", "is": "a minimum off the path, the lowest that was found with the gas whole, which may lie at another site", "energy_eV": -0.76, "lengths_Å": {"Pt81–O98": 1.98, "Pt81–O102": 1.98, "C97–H79": 2.62, "C99–H79": 2.64}, "stiff_vibrations_per_cm": [1426, 1523, 2177, 2205], "bonded_neighbours_Å": {"H79": "Si55 1.49", "Pt81": "O102 1.98, O98 1.98, O88 1.98, O84 1.98", "C97": "O98 1.28, C99 1.40, C96 1.50", "O98": "C97 1.28, Pt81 1.98", "C99": "H106 1.08, C100 1.40, C97 1.40", "O102": "C100 1.28, Pt81 1.98"}, "hirshfeld_charges_e": {"H79": -0.08, "C97": 0.12, "O98": -0.2, "C99": -0.13, "O102": -0.2}, "gap_eV": {"r²SCAN+rVV10": 1.69, "HSE06-D3(BJ)": 2.12}, "dipole_e_Å": 0.22}, {"state": "the path's start", "is": "a minimum", "energy_eV": -0.7, "lengths_Å": {"H79–O98": 3.34, "Pt81–Si55": 4.01, "Si55–H79": 1.5, "Pt81–O98": 1.98, "Pt81–O102": 1.98}}, {"state": "saddle 1", "is": "a saddle", "energy_eV": 0.36, "lengths_Å": {"H79–O98": 2.45, "Pt81–Si55": 2.68, "Si55–H79": 1.62, "Pt81–O98": 2.18, "Pt81–O102": 1.99}, "angles_deg": {"Si55–H79–O98": 160, "Pt81–O98–H79": 45, "H79–Si55–Pt81": 41, "O98–Pt81–Si55": 111, "O102–Pt81–Si55": 96}, "stiff_vibrations_per_cm": [1411, 1459, 1544, 2176], "bonded_neighbours_Å": {"Si55": "H79 1.62, Si42 2.36, Si47 2.37, Si54 2.43, Pt81 2.68", "H79": "Si55 1.62, Pt81 1.80", "Pt81": "H79 1.80, O102 1.99, O84 2.00, O88 2.05, O98 2.18, Si55 2.68", "O98": "C97 1.26, Pt81 2.18", "O102": "C100 1.28, Pt81 1.99"}, "hirshfeld_charges_e": {"Si55": 0.03, "H79": -0.08, "O98": -0.22, "O102": -0.19}, "gap_eV": {"r²SCAN+rVV10": 1.55, "HSE06-D3(BJ)": 2.11}, "dipole_e_Å": 0.53}, {"state": "intermediate 1", "is": "a minimum", "energy_eV": -1.24, "lengths_Å": {"H79–O98": 2.77, "Pt81–Si55": 2.34, "Si55–H79": 2.64, "Pt81–O98": 2.19, "Pt81–O102": 2.01}, "stiff_vibrations_per_cm": [1410, 1556, 2144, 2342], "bonded_neighbours_Å": {"Si55": "Pt81 2.34, Si42 2.36, Si47 2.37, Si54 2.43", "H79": "Pt81 1.55", "Pt81": "H79 1.55, O84 2.00, O102 2.01, O88 2.14, O98 2.19, Si55 2.34", "O98": "C97 1.26, Pt81 2.19", "O102": "C100 1.29, Pt81 2.01"}, "hirshfeld_charges_e": {"Si55": 0.0, "H79": -0.06, "O98": -0.24, "O102": -0.18}, "gap_eV": {"r²SCAN+rVV10": 1.67, "HSE06-D3(BJ)": 2.1}, "dipole_e_Å": 0.74, "other_bonds_since_the_reactants": "H79–Pt81 formed"}, {"state": "intermediate 2", "is": "a minimum", "energy_eV": -0.39, "lengths_Å": {"H79–O98": 1.98, "Pt81–Si55": 2.33, "Si55–H79": 2.06, "Pt81–O98": 3.08, "Pt81–O102": 2.01}, "other_bonds_since_the_reactants": "H79–Pt81 formed"}, {"state": "saddle 2", "is": "a saddle", "energy_eV": -0.37, "lengths_Å": {"H79–O98": 1.68, "Pt81–Si55": 2.32, "Si55–H79": 2.22, "Pt81–O98": 3.01, "Pt81–O102": 2.01}, "angles_deg": {"Si55–H79–O98": 146, "Pt81–O98–H79": 21, "H79–Si55–Pt81": 40, "O98–Pt81–Si55": 87, "O102–Pt81–Si55": 95}, "stiff_vibrations_per_cm": [1361, 1565, 2041, 2166], "bonded_neighbours_Å": {"Si55": "Pt81 2.32, Si47 2.37, Si42 2.37, Si54 2.42", "H79": "Pt81 1.57", "Pt81": "H79 1.57, O84 2.01, O102 2.01, O88 2.11, Si55 2.32", "O98": "C97 1.25", "O102": "C100 1.31, Pt81 2.01"}, "hirshfeld_charges_e": {"Si55": 0.02, "H79": -0.02, "O98": -0.21, "O102": -0.21}, "gap_eV": {"r²SCAN+rVV10": 1.64, "HSE06-D3(BJ)": 2.08}, "dipole_e_Å": 0.77, "other_bonds_since_the_reactants": "H79–Pt81 formed"}, {"state": "the path's end", "is": "a minimum", "energy_eV": -0.91, "lengths_Å": {"H79–O98": 1.02, "Pt81–Si55": 2.31, "Si55–H79": 3.06, "Pt81–O98": 3.01, "Pt81–O102": 2.01}, "stiff_vibrations_per_cm": [1369, 1403, 1523, 2159, 2749], "bonded_neighbours_Å": {"Si55": "Pt81 2.31, Si47 2.38, Si42 2.38, Si54 2.43", "H79": "O98 1.02", "Pt81": "O84 1.98, O102 2.01, O88 2.15, Si55 2.31", "O98": "H79 1.02, C97 1.31", "O102": "C100 1.27, Pt81 2.01"}, "hirshfeld_charges_e": {"Si55": -0.03, "H79": 0.07, "O98": -0.13, "O102": -0.18}, "gap_eV": {"r²SCAN+rVV10": 1.6, "HSE06-D3(BJ)": 2.09}, "dipole_e_Å": 1.0}, {"state": "the surface after the step", "is": "a minimum", "lengths_Å": {"Pt81–Si55": 2.39}, "stiff_vibrations_per_cm": [2147], "bonded_neighbours_Å": {"Si55": "Si42 2.28, Si47 2.34, Si54 2.37, Pt81 2.39", "Pt81": "O84 2.08, O88 2.15, Si42 2.35, Si55 2.39, Si50 2.39"}, "hirshfeld_charges_e": {"Si55": -0.02}, "gap_eV": {"r²SCAN+rVV10": 1.51, "HSE06-D3(BJ)": 1.92}, "band_edges_from_the_vacuum_eV": {"r²SCAN+rVV10": {"highest_filled": -4.45, "lowest_empty": -2.94}, "HSE06-D3(BJ)": {"highest_filled": -4.7, "lowest_empty": -2.78}}, "dipole_e_Å": 0.44, "other_bonds_since_the_reactants": "Si42–Pt81 and Si50–Pt81 formed"}, {"state": "the leaving gas", "is": "a molecule of C₅H₈O₂", "lengths_Å": {"H79–O98": 1.04}, "stiff_vibrations_per_cm": [1327, 1544, 1636, 2461], "bonded_neighbours_Å": {"H79": "O98 1.04", "O98": "H79 1.04, C97 1.31", "O102": "C100 1.26"}, "hirshfeld_charges_e": {"H79": 0.11, "O98": -0.17, "O102": -0.23}, "homo_lumo_gap_eV": {"r²SCAN+rVV10": 4.01, "HSE06-D3(BJ)": 4.87}}]}, "structures": {"about": "Positions in Å of the reacting groups and the atoms that hold them, with the vacuum along +z. The slab is periodic in its plane, so two bonded atoms may be printed a cell apart. The minima and saddles are r²SCAN+rVV10's.", "the path's start": "Si42 6.88 9.44 13.72; Si47 9.59 12.15 13.73; Si54 10.36 8.67 14.94; Si55 8.66 10.37 14.95; H79 8.26 10.73 16.36; Pt81 7.52 10.34 18.80; C82 11.51 11.61 19.41; C83 10.33 10.70 19.22; O84 9.22 11.32 19.08; C85 10.53 9.32 19.18; C86 9.57 8.33 18.92; C87 9.98 6.89 18.86; O88 8.32 8.53 18.69; H89 12.31 11.12 19.97; H90 11.91 11.88 18.42; H91 11.20 12.53 19.91; H92 11.54 8.97 19.36; H93 11.02 6.75 19.16; H94 9.86 6.52 17.84; H95 9.32 6.30 19.50; C96 5.01 13.74 19.14; C97 5.44 12.32 18.89; O98 6.71 12.14 18.95; C99 4.47 11.34 18.67; C100 4.68 9.96 18.51; C101 3.51 9.05 18.29; O102 5.81 9.36 18.54; H103 4.95 13.91 20.22; H104 5.75 14.43 18.73; H105 4.03 13.94 18.70; H106 3.45 11.68 18.63; H107 2.57 9.58 18.34; H108 3.53 8.24 19.03; H109 3.60 8.59 17.30", "saddle 1": "Si42 6.87 9.44 13.75; Si47 9.58 12.13 13.72; Si54 10.35 8.69 14.97; Si55 8.62 10.40 15.01; H79 7.98 11.35 16.16; Pt81 8.37 10.48 17.68; C82 12.13 11.80 18.99; C83 11.06 10.82 18.61; O84 10.17 11.33 17.84; C85 11.11 9.50 19.08; C86 10.15 8.50 18.89; C87 10.47 7.09 19.29; O88 8.99 8.66 18.40; H89 12.88 11.36 19.65; H90 12.62 12.19 18.09; H91 11.66 12.64 19.49; H92 12.00 9.23 19.64; H93 11.33 7.03 19.95; H94 10.68 6.51 18.38; H95 9.60 6.63 19.77; C96 6.07 14.01 19.00; C97 6.43 12.62 18.54; O98 7.66 12.43 18.34; C99 5.40 11.67 18.41; C100 5.50 10.31 18.09; C101 4.27 9.45 18.15; O102 6.55 9.66 17.74; H103 6.43 14.15 20.03; H104 6.58 14.74 18.38; H105 4.99 14.19 18.98; H106 4.40 12.01 18.64; H107 3.44 9.97 18.62; H108 4.50 8.54 18.70; H109 3.98 9.16 17.14", "saddle 2": "Si42 6.87 9.46 13.77; Si47 9.58 12.15 13.74; Si54 10.39 8.61 14.90; Si55 8.70 10.34 14.99; H79 8.41 11.86 16.58; Pt81 8.27 10.45 17.27; C82 12.19 9.57 18.68; C83 10.69 9.53 18.60; O84 10.22 10.27 17.67; C85 9.98 8.72 19.49; C86 8.58 8.59 19.60; C87 8.00 7.67 20.63; O88 7.73 9.22 18.89; H89 12.57 9.05 19.57; H90 12.60 9.10 17.78; H91 12.52 10.61 18.68; H92 10.57 8.13 20.18; H93 8.77 7.18 21.23; H94 7.41 6.91 20.12; H95 7.32 8.23 21.27; C96 7.42 14.90 18.70; C97 7.27 13.58 17.97; O98 7.92 13.43 16.92; C99 6.28 12.69 18.51; C100 5.79 11.50 18.02; C101 4.54 10.91 18.59; O102 6.30 10.76 17.07; H103 7.22 14.80 19.77; H104 8.43 15.29 18.53; H105 6.71 15.62 18.29; H106 5.74 13.08 19.37; H107 3.97 11.63 19.18; H108 4.82 10.05 19.22; H109 3.93 10.52 17.78", "the path's end": "Si42 6.90 9.46 13.78; Si47 9.58 12.12 13.76; Si54 10.38 8.62 14.91; Si55 8.68 10.35 15.08; H79 8.16 12.61 17.08; Pt81 8.34 10.59 17.36; C82 12.22 9.57 18.71; C83 10.75 9.88 18.79; O84 10.26 10.20 17.65; C85 10.11 9.81 20.02; C86 8.77 10.11 20.30; C87 8.28 10.02 21.72; O88 7.90 10.47 19.45; H89 12.62 9.21 19.66; H90 12.39 8.83 17.92; H91 12.75 10.48 18.41; H92 10.73 9.51 20.86; H93 9.03 9.62 22.40; H94 7.38 9.40 21.76; H95 7.98 11.02 22.06; C96 7.22 15.16 18.83; C97 7.16 13.78 18.25; O98 8.07 13.59 17.32; C99 6.17 12.91 18.64; C100 5.75 11.69 18.06; C101 4.38 11.21 18.44; O102 6.36 10.93 17.24; H103 6.58 15.25 19.70; H104 8.25 15.42 19.07; H105 6.88 15.87 18.07; H106 5.50 13.30 19.39; H107 3.63 12.00 18.31; H108 4.40 10.94 19.50; H109 4.11 10.34 17.85"}, "notes_on_the_results": {"doubts": ["Intermediate 2 lies 0.85 eV above intermediate 1. No path up to it was converged, so a higher saddle may lie there.", "In saddle 1 the molecule comes within 2.2 Å of its periodic image, so the values are those of a crowded layer."]}, "run_times": ["search for the step's paths with the learned potential PET-MAD and D3(BJ) (109 atoms): 3,886 s on 16 vCPUs (AMD EPYC).", "first guesses at the step's saddles with the learned potential PET-MAD and D3(BJ) (109 atoms): 295 s on 16 vCPUs (AMD EPYC).", "searches for saddles and their ends with a learned potential, and not DFT, 3 runs (109 atoms): 33 to 377 s each on one shared H100.", "relaxations with a learned potential, and not DFT, 2 runs (94 to 109 atoms): 10 to 30 s each on one shared H100.", "checks of the proposed structures with the learned potential PET-MAD and D3(BJ), 2 runs (109 atoms): 87 to 359 s each on 8 vCPUs (AMD EPYC).", "search for the lowest product with the learned potential PET-MAD and D3(BJ) (109 atoms): 455 s on 16 vCPUs (AMD EPYC).", "single points of a molecule or a capped cluster in HSE06-D3(BJ), ωB97M-V, r²SCAN+rVV10, in a triple-zeta basis, in PySCF, 2 runs (28 to 29 atoms): 263 to 447 s each on 16 vCPUs (AMD EPYC, Intel Xeon).", "single points of a molecule or a capped cluster in HSE06-D3(BJ), ωB97M-V, r²SCAN+rVV10, in a triple-zeta basis, in PySCF, in which at least one calculation stopped for want of memory, 5 runs (57 atoms): 268 to 308 s each on 32 vCPUs (Intel Xeon).", "single points of a molecule or a capped cluster in HSE06-D3(BJ), ωB97M-V, r²SCAN+rVV10, in a triple-zeta basis, in PySCF, in which at least one calculation stopped for want of memory, 5 runs (57 atoms): 505 to 695 s each on 60 vCPUs (Intel Xeon).", "single points of a molecule or a capped cluster in HSE06-D3(BJ), ωB97M-V, r²SCAN+rVV10, in a triple-zeta basis, in PySCF (42 atoms): 744 s on 32 vCPUs (Intel Xeon).", "single points of a molecule or a capped cluster in HSE06-D3(BJ), ωB97M-V, r²SCAN+rVV10, in a triple-zeta basis, in PySCF (15 atoms): 92 s on 8 vCPUs (Intel Xeon)."]}